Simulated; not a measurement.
{"formula": "Zr2TiN2", "space_group": "C2/m", "property": "relaxed structure and formation energy", "method": {"name": "r²SCAN", "program": "dft", "known_error": "On compounds other than oxides and halides in our tests, it missed measured formation enthalpies by 0.06 eV per atom and volumes by 1.6% on average. Its competing phases and elements may have used one too. Put on one zero, their energies agreed within 0.13 meV per atom in nine of ten, but about one magnetic run in fifty ended in another state."}, "notes": ["A learned potential took the relaxation's first steps, and DFT finished it. No distortion of lower symmetry was looked for, except any that an order of spins or orbitals brings, so the crystal may be unstable against one.", "The hull is built from a list of measured and predicted phases of these elements, in the same method. Most of those were relaxed by a learned potential and then loosely by DFT, which in a few left the potential's cell as it was.", "In our tests the cohesive energies of 22 transition metals missed by 0.4 eV per atom on average, and a compound carries its elements' errors in proportion.", "The states at the Fermi level are averaged over about 0.1 eV.", "A label such as Zr1 counts that element's sites, in the structure's order.", "The formation energy is relative to ω-Zr (lower in r²SCAN than its usual form), ω-Ti (lower in r²SCAN than its usual form) and N₂ molecules.", "Our list of phases has no other structure of this formula, so none was compared."], "structure": {"cell": {"a": 10.166, "b": 4.685, "c": 6.212, "beta": 114.15}, "sites": [["Zr", "4i", 0.0176, 0, 0.2626], ["Zr", "4i", 0.3267, 0, 0.8972], ["Ti", "4i", 0.3529, 0, 0.3955], ["N", "4i", 0.172, 0, 0.0894], ["N", "4i", 0.4938, 0, 0.7423]], "relaxed_in": "r²SCAN", "before_relaxation": {"source": "a calculated one from the Alexandria database", "space_group": "C2/m", "cell": {"a": 10.219, "b": 4.694, "c": 6.263, "beta": 113.92}, "sites": [["Zr", "4i", 0.0169, 0, 0.2604], ["Zr", "4i", 0.3285, 0, 0.9012], ["Ti", "4i", 0.3528, 0, 0.3974], ["N", "4i", 0.1725, 0, 0.0899], ["N", "4i", 0.4941, 0, 0.7404]]}}, "values": {"formation_energy_eV_per_atom": -1.637, "energy_above_hull_meV_per_atom": 9, "cohesive_energy_eV_per_atom": 6.77, "band_gap_eV": 0.0, "states_at_fermi_level_per_eV_per_atom": 0.35, "unenhanced_sommerfeld_coefficient_mJ_per_K2_per_mol_of_atoms": 0.82, "density_g_per_cm3": 6.36, "volume_Å3_per_atom": 13.5, "magnetic_order": "none", "dimensions_of_bonding": 3, "is_polar": false, "nearest_neighbours_Å": {"Ti–N": 2.03, "Zr–N": 2.24}, "neighbours": {"Zr1": "4 N (1 at 2.24, 1 at 2.25 and 2 at 2.34 Å), 5 Ti (2 at 3.07, 1 at 3.16 and 2 at 3.18 Å) and 7 Zr at 3.11 to 3.29 Å", "Zr2": "5 N at 2.24 to 2.34 Å, 4 Ti (1 at 3.00, 2 at 3.07 and 1 at 3.23 Å) and 8 Zr at 3.20 to 3.34 Å", "Ti": "3 N (1 at 2.03, 1 at 2.04 and 1 at 2.06 Å), 1 Ti at 2.73 Å and 9 Zr at 3.00 to 3.23 Å", "N1": "1 Ti at 2.03 Å and 5 Zr at 2.24 to 2.34 Å", "N2": "2 Ti at 2.04 and 2.06 Å and 4 Zr (1 at 2.24, 1 at 2.27 and 2 at 2.34 Å)"}, "lowest_mixture_of_other_formulas": [{"formula": "Zr2Ti2N3", "space_group": "C2/m", "share_of_atoms": 0.7, "formation_energy_eV_per_atom": -1.76, "structure_is_from": "Alexandria"}, {"formula": "Zr2N", "space_group": "P4_2/mnm", "share_of_atoms": 0.3, "formation_energy_eV_per_atom": -1.38, "structure_is_from": "the Materials Project"}], "energy_above_that_mixture_meV_per_atom": 9}, "notes_on_the_results": {"notes": ["The relaxed crystal is itself among the listed phases, one from Alexandria.", "No lower state came from starting with parallel or opposed spins."]}, "run_times": {"relaxation_and_ground_state": ["The learned potential PET-MAD, first guess at the structure, which DFT may not use (10 atoms): 13 s on 4 vCPUs (Intel Xeon).", "r²SCAN single point, 11 runs: from 11 s (10 atoms, 60 k-points, spin-polarised) to 76 s (20 atoms, 144 k-points, spin-polarised, light settings) on 4 vCPUs, summing to 8.0 min.", "r²SCAN single point (10 atoms, 768 k-points): 11 s on 16 vCPUs (Intel Xeon).", "r²SCAN relaxation, 2 runs (10 atoms): 2.0 min (288 k-points, 6 steps) and 3.5 min (768 k-points, 4 steps) on 4 vCPUs (Intel Xeon).", "r²SCAN single point with band energies (10 atoms, 384 k-points, bands at 463 k-points): 30 s on 16 vCPUs (Intel Xeon).", "Together these used 65 vCPU-minutes."]}}